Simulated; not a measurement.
{"series": "WBr* → W* + Br*, on the clean faces of conductors", "what_changes": "the face", "about": "These values are gathered from the members' own records, and the series may have further members that aren't given here. A pair of members is compared in the methods that have both. The methods disagree on it if two put it in opposite orders, each by more than any stated margin, and it's otherwise too close to tell if one is within that margin. Signs are counted likewise. A percentage is null where the mean size is within the margin. Agreement between methods doesn't show that they're right.", "quantities": [{"quantity": "the reaction's energy, in eV", "methods_and_checks": ["Plane-wave PAW DFT. rev-vdW-DF2 made the structures and vibrations, from starts that learned potentials proposed, and r²SCAN+rVV10, optB88-vdW and RPBE are single points on those structures. optB88-vdW is close kin to rev-vdW-DF2, so their agreement shows little, and RPBE has no dispersion, so it binds large fragments too weakly. A star marks what is adsorbed. Each fragment is alone in its cell on a clean face, where a film that grows is crowded and rough. Energies are electronic, with no zero-point energy unless they say so. Against 9 binding energies of H, O and small molecules on Ru, Rh and Ir, derived from measurements, the mean absolute error was 0.33 eV (29% of the mean size) in rev-vdW-DF2, 0.49 (43%) in r²SCAN+rVV10, 0.33 (29%) in optB88-vdW and 0.29 (25%) in RPBE. In rev-vdW-DF2, all of them were too strong. RPBE's error is mostly that of NH₃ and two alkanes, which it binds too weakly or not at all. In rev-vdW-DF2, 7 differences between them of over 0.2 eV (0.61 on average) were 25% off, and 100% had the right sign. So rev-vdW-DF2 missed our pass mark (0.2 eV and 25%, with differences under 50% off and 85% right in sign). Trends between faces are barely tested. No measured case had a halogen, a precursor or a large ligand, or was on Mo or a compound. In all 26 whole reactions that were checked against tabulated enthalpies (of metal halides, carbonyls and RuO₄), all four methods put the way from the gaseous precursor to the film too far uphill, by a mean 1.6 to 1.9 eV a molecule (47% to 57% of the mean size). Their spread doesn't show this error, and how it's shared among the steps is unknown."], "members": [{"member": "W(110)", "rev-vdW-DF2": -0.19, "r²SCAN+rVV10": -0.2, "optB88-vdW": -0.12, "RPBE": 0.14}, {"member": "tetragonal WSi₂(112)", "rev-vdW-DF2": 0.99, "r²SCAN+rVV10": 1.06, "optB88-vdW": 0.98, "RPBE": 1.03}], "agreement": {"margin": 0.05, "all methods but RPBE": {"on_each_member's_sign": {"agree": 2, "disagree": 0}, "on_each_pair's_order": {"agree": 1, "disagree": 0}}, "all methods": {"on_each_member's_sign": {"agree": 1, "disagree": 1}, "on_each_pair's_order": {"agree": 1, "disagree": 0}}, "r²SCAN+rVV10 against rev-vdW-DF2": {"on_each_member's_sign": {"agree": 2, "disagree": 0}, "on_each_pair's_order": {"agree": 1, "disagree": 0}, "mean_difference": 0.03, "mean_absolute_difference_as_percent_of_the_mean_size": 6.8, "mean_absolute_difference_in_changes_between_members_as_percent_of_their_mean_size": 6.8}, "optB88-vdW against rev-vdW-DF2": {"on_each_member's_sign": {"agree": 2, "disagree": 0}, "on_each_pair's_order": {"agree": 1, "disagree": 0}, "mean_difference": 0.03, "mean_absolute_difference_as_percent_of_the_mean_size": 6.8, "mean_absolute_difference_in_changes_between_members_as_percent_of_their_mean_size": 6.8}, "RPBE against rev-vdW-DF2": {"on_each_member's_sign": {"agree": 1, "disagree": 1}, "on_each_pair's_order": {"agree": 1, "disagree": 0}, "mean_difference": 0.185, "mean_absolute_difference_as_percent_of_the_mean_size": 31.4, "mean_absolute_difference_in_changes_between_members_as_percent_of_their_mean_size": 24.6}}}, {"quantity": "the barrier, as the rise from the reactants to the highest of them, the top and the products, in eV", "methods_and_checks": ["Plane-wave PAW DFT. rev-vdW-DF2 made the structures and vibrations, from starts that learned potentials proposed, and r²SCAN+rVV10, optB88-vdW and RPBE are single points on those structures. optB88-vdW is close kin to rev-vdW-DF2, so their agreement shows little, and RPBE has no dispersion, so it binds large fragments too weakly. A star marks what is adsorbed. Each fragment is alone in its cell on a clean face, where a film that grows is crowded and rough. Energies are electronic, with no zero-point energy unless they say so. Against 15 barriers of small molecules on Ru, Rh, Ir and NiAl, derived from measurements (three are those of functionals that match molecular beams, one of them RPBE), the mean absolute error was 0.41 eV (46% of the mean size) in rev-vdW-DF2, 0.50 (55%) in r²SCAN+rVV10, 0.35 (39%) in optB88-vdW and 0.16 (18%) in RPBE. On average rev-vdW-DF2 put the 7 from the gas 0.56 eV (77%) too low, the 5 splittings on the surface 0.29 eV (31%) too low and the 3 recombinations 0.28 eV (22%) too high. In rev-vdW-DF2, 29 differences between them of over 0.2 eV (0.87 on average) were 58% off, and 86% had the right sign. So rev-vdW-DF2 missed our pass mark (0.2 eV and 25%, with differences under 50% off and 85% right in sign). RPBE met it. Trends between faces are barely tested. No measured case had a halogen, a precursor or a large ligand, or was on Mo or a silicide. In all 26 whole reactions that were checked against tabulated enthalpies (of metal halides, carbonyls and RuO₄), all four methods put the way from the gaseous precursor to the film too far uphill, by a mean 1.6 to 1.9 eV a molecule (47% to 57% of the mean size). Their spread doesn't show this error, and how it's shared among the steps is unknown."], "members": [{"member": "W(110)", "rev-vdW-DF2": 0.23, "r²SCAN+rVV10": 0.29, "optB88-vdW": 0.26, "RPBE": 0.54}, {"member": "tetragonal WSi₂(112)", "rev-vdW-DF2": 1.19, "r²SCAN+rVV10": 1.33, "optB88-vdW": 1.19, "RPBE": 1.29}], "agreement": {"margin": 0.05, "all methods but RPBE": {"on_each_member's_sign": {"agree": 2, "disagree": 0}, "on_each_pair's_order": {"agree": 1, "disagree": 0}}, "all methods": {"on_each_member's_sign": {"agree": 2, "disagree": 0}, "on_each_pair's_order": {"agree": 1, "disagree": 0}}, "r²SCAN+rVV10 against rev-vdW-DF2": {"on_each_member's_sign": {"agree": 2, "disagree": 0}, "on_each_pair's_order": {"agree": 1, "disagree": 0}, "mean_difference": 0.1, "mean_absolute_difference_as_percent_of_the_mean_size": 14.1, "mean_absolute_difference_in_changes_between_members_as_percent_of_their_mean_size": 8.3}, "optB88-vdW against rev-vdW-DF2": {"on_each_member's_sign": {"agree": 2, "disagree": 0}, "on_each_pair's_order": {"agree": 1, "disagree": 0}, "mean_difference": 0.015, "mean_absolute_difference_as_percent_of_the_mean_size": 2.1, "mean_absolute_difference_in_changes_between_members_as_percent_of_their_mean_size": 3.1}, "RPBE against rev-vdW-DF2": {"on_each_member's_sign": {"agree": 2, "disagree": 0}, "on_each_pair's_order": {"agree": 1, "disagree": 0}, "mean_difference": 0.205, "mean_absolute_difference_as_percent_of_the_mean_size": 28.9, "mean_absolute_difference_in_changes_between_members_as_percent_of_their_mean_size": 21.9}}}]}